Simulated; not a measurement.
{"formula": "C2H4CuN8O2", "space_group": "P-1", "property": "Bader charges", "method": {"name": "r²SCAN+rVV10, with Bader's analysis of the density", "program": "our DFT code", "known_error": "In our tests on over 100 crystals, our DFT code's and VASP's mean charges of an element differed by 0.01 e in the median, and by about 0.3 e at most, in perchlorates, where our DFT code's match a calculation with all the electrons."}, "notes": ["Sites are numbered by element in the order of the structure's list, and are given only where an element's atoms differ by 0.05 e or more.", "A Bader charge is not an oxidation state: in a salt it's usually smaller, and in an alloy it also counts how the atoms share the space.", "Our own script averages the atoms' charges, and gives any maximum of the density on a bond between two like atoms of a non-metal or metalloid to those atoms.", "The remaining notes are on the crystal's structure and ground state.", "r²SCAN binds monovalent Cu in oxides too weakly against divalent Cu and the metal, by about 0.1 eV for each Cu atom in our test against measurement. So it makes Cu₂O unstable against CuO and Cu, though the real one is stable.", "Without a U, the gap in r²SCAN+rVV10 of a compound with moments on an open d shell can be several times too narrow.", "r²SCAN+rVV10 can choose the wrong magnetic order, or give one to a crystal that really has none."], "caution": "The crystal's structure or ground state is in some doubt; see the notes after the results.", "structure": {"cell": {"a": 7.23, "b": 7.407, "c": 7.354, "alpha": 119.35, "beta": 107.62, "gamma": 91.53}, "sites": [["Cu", "2i", 0.1827, 0.4511, 0.2217], ["C", "2i", 0.4014, 0.2424, 0.6339], ["C", "2i", 0.439, 0.7373, 0.1786], ["O", "2i", 0.1816, 0.1956, 0.9477], ["O", "2i", 0.1733, 0.7096, 0.4812], ["N", "2i", 0.1511, 0.1209, 0.3361], ["N", "2i", 0.1504, 0.6421, 0.9325], ["N", "2i", 0.2411, 0.3075, 0.3925], ["N", "2i", 0.2494, 0.0762, 0.4875], ["N", "2i", 0.2567, 0.6238, 0.103], ["N", "2i", 0.2634, 0.7617, 0.9069], ["N", "2i", 0.3992, 0.3888, 0.5786], ["N", "2i", 0.4462, 0.8246, 0.0595], ["H", "2i", 0.0731, 0.0694, 0.8686], ["H", "2i", 0.1992, 0.8462, 0.4889], ["H", "2i", 0.2164, 0.7324, 0.6328], ["H", "2i", 0.3101, 0.1523, -0.0441]], "relaxed_in": "r²SCAN+rVV10", "starting_structure": "a measured one from the Crystallography Open Database"}, "values": {"mean_charges_e": {"Cu": 1.25, "C": 1.08, "O": -1.24, "N": -0.44, "H": 0.64}, "charges_of_unlike_sites_e": {"N1": -0.14, "N2": -0.15, "N3": -0.21, "N4": -0.71, "N5": -0.76, "N6": -0.14, "N7": -0.67, "N8": -0.72}, "mean_basin_volumes_Å3": {"Cu": 9.9, "C": 6.6, "O": 16.6, "N": 12.1, "H": 1.7}}, "ground_state": {"method": "r²SCAN+rVV10", "program": "our DFT code", "energy_above_hull_meV_per_atom": 280, "magnetic_order": "ferromagnetic", "kind_of_order_is_decided_in_this_method": false}, "notes_on_the_results": {"notes": ["The remaining notes are on the crystal's structure and ground state.", "The magnetic order is undecided, since the lowest states are too close to rank with confidence.", "The gap depends on the order: in r²SCAN+rVV10 and on the same k-points, another state, with opposed spins and no net moment, has a gap that is 0.09 eV wider."]}, "run_times": {"this_property": ["Our DFT code, r²SCAN+rVV10 single point with Bader charges (34 atoms, 144 k-points, spin-polarised): 86 s on 16 vCPUs (AMD EPYC)."]}}